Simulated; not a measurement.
{"formula": "Pd3Al2", "space_group": "P6_3/mmc", "property": "electric field gradients and quadrupole couplings", "method": {"name": "r²SCAN", "program": "our DFT code", "known_error": "In our tests on 74 crystals, 83 quadrupole couplings of various elements lay typically 10% from the measured ones, and within 25% four times in five, though small ones can be far off."}, "notes": ["The gradients are for atoms at rest. Vzz is the tensor's principal value of largest size. A coupling is the size of eQVzz/h, for the isotope's tabulated quadrupole moment Q (Stone, IAEA, INDC(NDS)-0833, 2021). A site's number counts its element's sites in the structure's order.", "The gradient at Pd is what is left of large parts that cancel. In our repeats of gradients over 0.3 × 10²¹ V/m² that passed our other checks, our DFT code's and VASP's sizes differed by over a quarter at 3 of 36 sites of Pd and 12 of 55 of Pt."], "caution": "Some of these results are doubtful; see the notes after them.", "values": {"sites": {"Pd": {"Vzz_1e21_V_per_m2": -9.59, "asymmetry": 0.66, "isotope": "105Pd", "quadrupole_coupling_size_MHz": 153, "highest_NQR_line_MHz": 42.8}, "Al1": {"Vzz_1e21_V_per_m2": -4.05, "asymmetry": 0.0, "Vzz_axis": "along c", "isotope": "27Al", "quadrupole_coupling_size_MHz": 14.4, "highest_NQR_line_MHz": 4.31}, "Al2": {"Vzz_1e21_V_per_m2": -4.67, "asymmetry": 0.0, "Vzz_axis": "along c", "isotope": "27Al", "quadrupole_coupling_size_MHz": 16.6, "highest_NQR_line_MHz": 4.97}, "Al3": {"Vzz_1e21_V_per_m2": 2.04, "asymmetry": 0.0, "Vzz_axis": "along c", "isotope": "27Al", "quadrupole_coupling_size_MHz": 7.23, "highest_NQR_line_MHz": 2.17}}}, "structure": {"cell": {"a": 5.411, "c": 12.767}, "sites": [["Pd", "12k", 0.1662, 0.3324, 0.095], ["Al", "2b", 0, 0, 0.25], ["Al", "2c", "1/3", "2/3", 0.25], ["Al", "4f", "1/3", "2/3", 0.5752]], "relaxed_in": "r²SCAN", "starting_structure": "a guess, made by putting other elements into a known structure and scaling its cell"}, "ground_state": {"method": "r²SCAN", "program": "our DFT code", "energy_above_hull_meV_per_atom": 159, "magnetic_order": "none"}, "notes_on_the_results": {"notes": ["By Löwdin's projections, Al1's p orbital along the axis of Vzz holds 0.80 electrons, and the two across it 0.56 each on average; Al2's p orbital along the axis of Vzz holds 0.87 electrons, and the two across it 0.59 each on average; Al3's p orbital along the axis of Vzz holds 0.53 electrons, and the two across it 0.70 each on average. These counts move charge from anions to cations, so they compare only between sites with like neighbours, and to about 0.03 electron. In our tests such counts followed large changes of a gradient, but not always those of about 10%.", "At Pd, a coarser mesh of k-points may change the gradient by up to a quarter, or by 0.04 × 10²¹ V/m² where it is small.", "The remaining notes are on the crystal's structure and ground state.", "Another structure of this formula, one from Alexandria in space group I4/mmm, lies 141 meV per atom below the crystal."]}, "run_times": {"this_property": ["Our DFT code, r²SCAN single point with electric field gradients, 2 runs (20 atoms): 7 s (720 k-points) and 10 s (324 k-points) on 16 vCPUs.", "Our DFT code, r²SCAN single point (20 atoms, 324 k-points): 12 s on 16 vCPUs (Intel Xeon).", "Together these used 7.7 vCPU-minutes."]}}